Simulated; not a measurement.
{"formula": "RbLiHfF6", "space_group": "P-31c", "property": "elastic stiffness", "method": {"name": "r²SCAN, from the stresses under strains of about 1% with the atoms relaxed, at 0 K", "program": "dft", "known_error": "In our tests of r²SCAN on semiconductors and insulators without moments, the bulk modulus was typically 6% from the measured one (167 crystals), and the shear modulus 4%, mostly too high (57)."}, "notes": ["The constants are the independent ones, in Voigt's notation, with x along a and y in the plane of a and b.", "The first three moduli are a polycrystal's, as Hill's means of Reuss's and Voigt's bounds, and they give the sound speeds and the Debye temperature. The hydrostatic bulk modulus is a single crystal's, in the limit of zero pressure. The minimum conductivity is Cahill's estimate of what vibrations alone would carry in the same solid fully disordered, at high temperature, and isn't the crystal's.", "An elastically stable crystal can still have unstable vibrations.", "The values leave out spin–orbit coupling.", "The remaining notes are on the crystal's structure and ground state.", "The gap of a halide in r²SCAN is typically 25 to 35% too narrow, by our tests."], "structure": {"cell": {"a": 5.392, "c": 12.181}, "sites": [["Rb", "2b", 0, 0, 0], ["Li", "2c", "1/3", "2/3", 0.25], ["Hf", "2d", "2/3", "1/3", 0.25], ["F", "12i", 0.0053, 0.3859, 0.6574]], "relaxed_in": "r²SCAN", "starting_structure": "a calculated one from the Alexandria database"}, "values": {"bulk_modulus_GPa": 27.2, "shear_modulus_GPa": 12.2, "young_modulus_GPa": 31.8, "poisson_ratio": 0.3, "elastically_stable": true, "elastic_constants_GPa": {"C11": 49.9, "C12": 22.4, "C13": 17.2, "C33": 36.1, "C44": 13.5, "C15": 6.3}, "density_g_per_cm3": 4.17, "hydrostatic_bulk_modulus_GPa": 26.7, "bulk_modulus_bounds_GPa": [26.7, 27.7], "shear_modulus_bounds_GPa": [11.0, 13.4], "universal_anisotropy_index": 1.2, "bulk_over_shear_modulus": 2.23, "young_moduli_along_x_y_z_GPa": [31.2, 31.2, 27.9], "linear_compressibilities_along_x_y_z_per_TPa": [9.36, 9.36, 18.8], "longitudinal_sound_speed_km_per_s": 3.23, "transverse_sound_speed_km_per_s": 1.71, "mean_sound_speed_km_per_s": 1.91, "debye_temperature_K": 221, "minimum_lattice_thermal_conductivity_W_per_m_K": 0.56}, "ground_state": {"method": "r²SCAN", "program": "dft", "energy_above_hull_meV_per_atom": 29, "magnetic_order": "none"}, "run_times": {"this_property": ["r²SCAN relaxation in a fixed cell for the elastic constants, 5 runs (18 atoms, 75 k-points): from 6 s (1 step) to 21 s (5 steps) on 16 vCPUs (Intel Xeon), summing to 81 s."]}}